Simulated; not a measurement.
{"formula": "RuSe2", "space_group": "Pa-3", "property": "relaxed structure and ground state", "method": {"name": "HSEsol", "program": "dft", "in_general": "The crystal is relaxed with density functional theory in a plane-wave PAW code, using HSEsol, a hybrid of PBEsol with a quarter of exact exchange at short range, with spin. DFT starts from a learned potential's guess (PET-MAD or PET-OMat) where that lies near the starting structure, and from the starting structure too where the guess goes far. A few collinear magnetic orders are tried wherever a moment survives, and the relaxation keeps the starting symmetry unless such an order lowers it. All this is at 0 K, for perfectly ordered crystals, without zero-point energy, spin–orbit coupling, a Hubbard U or long-range dispersion forces. Here r²SCAN relaxes each crystal first and searches its magnetic orders. HSEsol then relaxes it again on a coarser k-mesh, and its energy is corrected to the usual mesh by the change that r²SCAN shows between the two. In HSE06, where we tested it, that leaves an error of about 2 meV per atom in an insulator, and up to 20 in a metal. Where both functionals give a crystal no moments and a gap of over 0.15 eV, and r²SCAN shows that the coarser mesh displaces its structure, that is corrected in the same way.", "caveats": ["HSEsol keeps HSE06's screening length, which HSE06's authors chose partly by its agreement with 13 solids' measured band gaps, and this crystal may have been among them."]}, "values": {"volume_Å3_per_atom": 16.98, "density_g_per_cm3": 8.44, "formation_energy_eV_per_atom": -0.723, "band_gap_eV": 1.34, "least_direct_gap_eV": 1.56, "magnetic_order": "none"}, "structure": {"cell": {"a": 5.885}, "sites": [["Ru", "4a", 0, 0, 0], ["Se", "8c", 0.3817, 0.3817, 0.3817]], "relaxed_in": "HSEsol", "starting_structure": "a measured one from the Crystallography Open Database", "before_relaxation": {"space_group": "Pa-3", "cell": {"a": 5.934}, "sites": [["Ru", "4a", 0, 0, 0], ["Se", "8c", 0.3807, 0.3807, 0.3807]]}}, "measured": ["Measured at an unlisted temperature: a = 5.934 Å (Lutz et al., Acta Crystallographica C, 1990; COD 9014395). The relaxed volume is 2.5% smaller. In the measured cell, the relaxed fractional coordinates put every atom within 0.01 Å of its measured place."], "notes_on_the_results": {"notes": ["Relaxed RuSe₂: space group Pa-3, 12 atoms in the primitive cell, 16.98 Å³ per atom, 8.44 g/cm³", "Neighbours: Ru has 6 Se at 2.45 Å [RuSe₆ octahedron, angles 85 to 95°]. Se has 1 Se at 2.41 Å and 3 Ru at 2.45 Å.", "Formation energy: −0.723 eV per atom, from hcp Ru (space group P6_3/mmc) and trigonal Se (space group P3_121).", "Magnetism: no moments. No lower state with moments came from a search in r²SCAN, or from a start with high spins in HSEsol.", "r²SCAN had relaxed the crystal to 17.74 Å³ per atom.", "Band gap (HSEsol): 1.34 eV, indirect, from a point near k = (0.4, 0, 0) to Γ. The least direct gap is 1.56 eV, at Γ. On this structure r²SCAN's gap is 0.62 eV, and its least direct gap is 0.98 eV. Here k is in the reciprocal axes of the conventional cell."]}, "run_times": {"this_calculation": ["r²SCAN single point, 5 runs (12 atoms): from 6 s (256 k-points) to 10 s (54 k-points, spin-polarised) on 4 vCPUs, summing to 40 s.", "r²SCAN relaxation (12 atoms, 5×5×5 k-mesh, 5 steps): 10 s on 4 vCPUs (Intel Xeon).", "HSEsol single point, 4 runs (12 atoms, 54 k-points): from 30 s to 73 s (spin-polarised) on 16 vCPUs, summing to 3.5 min.", "PBEsol+U single point (12 atoms, 3×3×3 k-mesh, spin-polarised): 4 s on 4 vCPUs (Intel Xeon).", "HSEsol relaxation (12 atoms, 54 k-points, 5 steps): 1.8 min on 16 vCPUs (AMD EPYC).", "r²SCAN single point with band energies, 2 runs (12 atoms, 108 k-points): 8 s (bands at 15 k-points) and 14 s (bands at 65 k-points) on 4 vCPUs (Intel Xeon).", "HSEsol single point with band energies (12 atoms, 5×5×5 k-mesh, bands at 1 k-point): 53 s on 16 vCPUs (AMD EPYC).", "Together these used 1.7 vCPU-hours."]}}